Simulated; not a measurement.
{"formula": "Na3Li3HgCl8", "space_group": "R-3m", "property": "orbital make-up of the electronic states", "method": {"name": "r²SCAN, with Löwdin's projections of the states", "program": "our DFT code", "known_error": "In our tests on 61 crystals, our DFT code and VASP agreed within 0.05 eV on a centre and 1 point on a share nine times in ten, but another choice of orbitals often changes a share by 10 to 60% of itself, and typically moves a centre by 0.1 eV, or by 0.3 for an early metal's d and 0.7 for a metal's p."}, "notes": ["Our DFT code projects the states on free atoms' orbitals, made orthogonal by Löwdin's method, and our own script averages over energy, so counts and shares are approximate.", "A shell's centre is the mean energy of the middle 80% of its filled states, over all its element's atoms, and its marks are the means around their 10% and 90% points. Its count includes its share of the bonds, so a formally empty shell has one too.", "Energies are from the valence-band top, and states are counted down to −17 eV. A shell may have gaps between its marks, so its centre is a mean and needn't be a level. Weight in a distant band can pull a mark far out, and the centre too.", "The shares of the highest filled and the lowest empty state are means over any states that are degenerate with them. Those within 0.3 eV can differ, since a flatter band nearby can outweigh that state.", "These states are calculated without spin–orbit coupling, which would split Hg 5d.", "The remaining notes are on the crystal's structure and ground state.", "The gap of a halide in r²SCAN is typically 25 to 35% too narrow, by our tests."], "caution": "Some of these results are doubtful; see the notes after them.", "structure": {"cell": {"a": 7.577, "c": 19.049}, "sites": [["Na", "9d", 0.5, 0, 0.5], ["Li", "9e", 0.5, 0, 0], ["Hg", "3a", 0, 0, 0], ["Cl", "6c", 0, 0, 0.2564], ["Cl", "18h", 0.1631, 0.8369, 0.5892]], "relaxed_in": "r²SCAN", "starting_structure": "a calculated one from the Alexandria database"}, "values": {"filled_shells": {"Hg 5d": {"electrons_per_atom": 10.0, "centre_eV": -5.15, "lower_mark_eV": -5.4, "upper_mark_eV": -3.3}, "Cl 3p": {"electrons_per_atom": 5.7, "centre_eV": -1.66, "lower_mark_eV": -2.9, "upper_mark_eV": -0.7}}, "shares_within_0.3_eV_of_the_valence_band_top_percent": {"Cl 3p": 86, "Hg 5d": 13, "the rest": 1}, "shares_within_0.3_eV_of_the_conduction_band_bottom_percent": {"Cl 3p": 32, "the rest": 68}, "shares_of_the_highest_filled_state_percent": {"Cl 3p": 87, "Hg 5d": 13}, "shares_of_the_lowest_empty_state_percent": {"Cl 3p": 29, "the rest": 71}}, "ground_state": {"method": "r²SCAN", "program": "our DFT code", "energy_above_hull_meV_per_atom": 19, "magnetic_order": "none"}, "notes_on_the_results": {"notes": ["The rest of the states lies in shells that aren't named, such as most elements' outer s, or in no orbital, as between the atoms. At the conduction-band bottom it is so large that the named shells are a poor description. Most metals' empty p shells aren't projected on, so their neighbours' counts and shares take in part of that weight."]}, "run_times": {"this_property": ["Our DFT code, r²SCAN single point with density of states (15 atoms, 4×4×4 k-mesh, 9×9×9 k-mesh for the density of states): 20 s on 16 vCPUs (Intel Xeon)."]}}